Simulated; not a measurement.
{"property": "adsorption energy", "adsorbate": "Ge2H6", "adsorbate_name": "digermane", "adsorbate_formula": "H6Ge2", "surface": "bare Cu(111)", "series": ["Adsorption of Ge2H6 on the metals, nitrides and oxides that meet in selective deposition, changing the surface"], "definition": "The energy of the slab with one adsorbate, less those of the relaxed clean slab and the free adsorbate, so that a negative one means binding. It has no zero-point, thermal or spin–orbit term.", "method": "Plane-wave PAW DFT, with a dipole correction and Gaussian smearing of 0.2 eV, extrapolated to none. r²SCAN+rVV10 relaxed the slabs at a cutoff of 570 eV with a shifted 2×2 mesh, and their energies are single points with a shifted 4×4 mesh. rev-vdW-DF2, vdW-DF2 and RPBE each relaxed the lowest structure and its references again, with no search of its own (so a looser form may be lower in it) and with the slab scaled to its own lattice, at 510 eV (570 for vdW-DF2). The free adsorbate is in a box, at Γ with 0.01 eV of smearing. The DFT code's cutoffs are the middle of a smooth edge, and its single points have its search for lower electronic states. The slab's runs have no spin.", "slab": "The slab was cut from the bulk crystal, with 4 atomic layers. The lowest 2 are held at the bulk's places. Its cell has 64 Cu, and one adsorbate on one side, which is 1.14 per nm².", "search": "The learned potential PET-MAD with D3 and another learned potential proposed poses from 240 starts and 48 further moves. DFT took a few steps in 10 trials, and went on to relax 5. The search was for the whole molecule, and didn't look for its reactions, whose products may lie much lower. Starts were put in contact, so a barrier may lie between the gas and a structure here.", "known_errors": "Against 16 measured energies of NH₃ and small organic molecules on Cu, Ag, Au and Pt, r²SCAN+rVV10 failed our check. It missed them by 0.22 eV on average (31% of their mean), always binding too strongly, and changes between like cases by 0.22 eV (42%). The other methods' errors in the energies were 11% in rev-vdW-DF2, 34% in vdW-DF2 and 55% in RPBE (4 cases). None of those adsorbates had Ge. Against the RPA on its own structures, on Cu, Ru, Mo and TiN, r²SCAN+rVV10 bound molecules more strongly by 0.42 eV on average (44%, in 38 cases), and atoms and radicals by 0.45 eV (12%, in 17). rev-vdW-DF2 did so by 21% and 13%. In 70 random cases, two searches that were at least as thorough as this one differed by over 0.05 eV in five (by up to 1.2 eV, or about 50%), and in a sixth only one of them found a minimum with the molecule whole. So a lower structure is missed in a few per cent or more. In 25 cases, 1.3 to 2 times the area moved the energy by 0.02 eV on average (1%), and 0.19 at most. On ten metallic faces two more held layers moved CO's and O's energies by 0.06 eV on average (2%), and by 0.13 at most.", "doubts": ["Some of these results are doubtful; see the notes after them."], "adsorption_energy_eV": {"r²SCAN+rVV10": -1.29, "rev-vdW-DF2": -0.88, "vdW-DF2": null, "RPBE": null}, "why_null": {"vdW-DF2": "It didn't keep this form in that functional. It is split into 2 × GeH3 (bonded to the surface's Cu). Within the adsorbate 1 Ge–Ge bond opened.", "RPBE": "It didn't keep this form in that functional. It is split into 2 × GeH3 (bonded to the surface's Cu). Within the adsorbate 1 Ge–Ge bond opened."}, "agreement": "The 2 functionals agree on the sign. They span 0.41 eV, or 32% of r²SCAN+rVV10's value.", "lower_product_from_another_start": {"about": "So in r²SCAN+rVV10 the whole adsorbate is at best metastable. The barrier to this wasn't calculated and may be high, and other products may lie lower.", "binding": "It is split into Ge2H5 (bonded to the surface's Cu) and H (bonded to the surface's Cu). Within the adsorbate 1 Ge–H bond opened.", "energy_from_the_same_zero_eV": {"r²SCAN+rVV10": -1.52, "rev-vdW-DF2": -1.13, "vdW-DF2": -0.33, "RPBE": -0.32}}, "in_r²SCAN+rVV10": {"geometry": {"about": "A bond here is a distance within 0.4 Å of the sum of two covalent radii, or 0.3 Å with H.", "binding": "2 of its Ge are each bonded to 3 Cu of the surface; 2 of its H are each bonded to 1 Cu of the surface.", "bonds_to_the_surface": {"adsorbate Ge (which had bonds to 1 Ge and 3 H) to surface Cu": {"ang": [2.38, 2.39, 2.43, 2.44, 2.85, 2.87], "bond_index_ICOBI": [0.21, 0.21, 0.26, 0.26, 0.1, 0.09]}, "adsorbate H (which had bonds to 1 Ge) to surface Cu": {"ang": [1.68, 1.68], "bond_index_ICOBI": [0.11, 0.1]}}, "height_of_its_lowest_Ge_over_the_outermost_Cu_ang": 2.12, "its_most_changed_bonds_free_and_adsorbed_ang": {"Ge–Ge": [[2.397, 2.996]], "Ge–H": [[1.524, 1.712], [1.524, 1.71], [1.524, 1.537], [1.524, 1.536]]}, "largest_move_in_the_slab_but_for_H_ang": {"Cu": 0.22}, "shortest_distance_to_its_periodic_images_ang": 3.9}, "parts_of_the_energy_eV": {"straining_the_slab": 0.15, "straining_the_adsorbate": 2.59, "between_its_periodic_images_without_the_slab": 0.0, "joining_the_two_in_those_shapes": -4.03}, "rVV10's_term_within_the_whole_eV": -0.5, "bader_charges_e": {"net_on_the_adsorbate's_atoms": -0.2, "at_its_closest_bonds_before_and_after": {"adsorbate H (which had bonds to 1 Ge)": [-0.32, -0.32], "adsorbate Ge (which had bonds to 1 Ge and 3 H)": [0.97, 0.82], "surface Cu": [-0.03, 0.04]}}, "dipole_of_the_free_adsorbate_debye": 0.0, "work_function_clean_and_covered_eV": [4.93, 4.52], "d_band_centre_of_the_clean_site_from_the_fermi_level_eV": {"Cu": -2.6}, "other_relaxed_structures": [{"binding": "1 of its Ge is bonded to 3 Cu of the surface; 1 of its Ge is bonded to 2 Cu of the surface; 3 of its H are each bonded to 1 Cu of the surface.", "closest_bonds": ["adsorbate Ge (which had bonds to 1 Ge and 3 H) to surface Cu, 2.37 Å", "adsorbate Ge (which had bonds to 1 Ge and 3 H) to surface Cu, 2.37 Å"], "energy_from_the_same_zero_eV": -1.27}, {"binding": "2 of its H are each bonded to 1 Cu of the surface.", "closest_bonds": ["adsorbate H (which had bonds to 1 Ge) to surface Cu, 1.77 Å", "adsorbate H (which had bonds to 1 Ge) to surface Cu, 1.78 Å"], "energy_from_the_same_zero_eV": -0.63}], "structure": {"about": "In Å, from the slab's nearest atom, with z along the outward normal.", "cell_ang": [[10.07, 0.0, 0.0], [-5.035, 8.721, 0.0], [0.0, 0.0, 27.0]], "adsorbate": ["Ge 4.05 0.34 2.07", "H 5.68 0.17 1.58", "H 4.03 -0.77 3.14", "H 4.10 1.68 2.82", "Ge 1.13 -0.32 2.08", "H 1.09 -1.65 2.84", "H -0.50 -0.15 1.60", "H 1.16 0.80 3.13"], "nearest_atoms_of_the_slab": ["Cu 0.00 0.00 0.00", "Cu 5.16 -0.01 -0.01", "Cu 2.58 0.00 0.15", "Cu 7.62 0.00 -0.08", "Cu 6.37 2.22 -0.10", "Cu -1.21 -2.22 -0.09", "Cu 3.83 2.21 -0.07", "Cu 1.33 -2.20 -0.08", "Cu 6.37 -2.22 -0.08", "Cu -1.21 2.22 -0.09", "Cu 1.31 2.21 -0.08", "Cu 3.85 -2.21 -0.09", "Cu 6.36 0.72 -2.10", "Cu -1.17 0.72 -2.10"]}}, "as_the_other_functionals_relaxed_it": {"rev-vdW-DF2": {"lattice_longer_by_percent": 1.3, "binding": "2 of its Ge are each bonded to 2 Cu of the surface; 2 of its H are each bonded to 1 Cu of the surface.", "bond_from_its_Ge_to_Cu_ang": 2.42}}, "orbital_levels_from_the_vacuum_eV": {"about": "An empty level within 1.2 eV of the vacuum is left out.", "r²SCAN+rVV10": {"free_adsorbate": {"highest_filled": -7.35}}}, "notes_on_the_results": {"doubts": ["It counts as whole, but has 1 Ge–Ge bond stretched by over 18%, and so has gone part of the way to a reaction."]}, "runs_below": "They are those on the slab with its adsorbate, and any that ran out of memory. The references' had like inputs, and are left out with their warnings. The first steps were stopped after six on purpose, which the DFT code can call a failure.", "run_times": ["relaxations with a learned potential, and not DFT (72 atoms): 19 s on one shared H100.", "search for poses with the learned potential PET-MAD-S 1.6.0 and D3 (72 atoms): 1,455 s on 16 vCPUs (AMD EPYC).", "r²SCAN+rVV10 first steps from several poses in the DFT code, 3 runs (72 atoms): 262 to 1,074 s each on 8 vCPUs (AMD EPYC, Intel Xeon).", "r²SCAN+rVV10 relaxation, 5 runs (72 atoms): 80 to 404 s each on 8 vCPUs (AMD EPYC, Intel Xeon).", "r²SCAN+rVV10 single point, 5 runs (72 atoms): 198 to 750 s each on 16 vCPUs (AMD EPYC).", "rev-vdW-DF2 relaxation, 2 runs (72 atoms): 201 to 341 s each on 8 vCPUs (AMD EPYC).", "rev-vdW-DF2 single point, 2 runs (72 atoms): 89 to 93 s each on 16 vCPUs (Intel Xeon).", "vdW-DF2 relaxation, 2 runs (72 atoms): 409 to 771 s each on 8 vCPUs (AMD EPYC).", "vdW-DF2 single point, 2 runs (72 atoms): 109 to 175 s each on 16 vCPUs (AMD EPYC).", "RPBE relaxation, 2 runs (72 atoms): 242 to 254 s each on 8 vCPUs (AMD EPYC).", "RPBE single point, 2 runs (72 atoms): 75 to 87 s each on 16 vCPUs (AMD EPYC)."]}